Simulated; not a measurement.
{"formula": "NiRh2Pd2", "space_group": "P-3m1", "property": "relaxed structure and formation energy", "method": {"name": "r²SCAN", "program": "dft", "known_error": "On magnetic metals in our tests, it missed measured formation enthalpies by 0.08 eV per atom and volumes by 2% on average. Its competing phases and elements may have used any of our builds. Put on one zero, their energies agreed within 0.13 meV per atom in nine of ten, but about one magnetic run in fifty ended in another state."}, "notes": ["A learned potential took the relaxation's first steps, and DFT finished it. No distortion of lower symmetry was looked for, except any that an order of spins or orbitals brings, so the crystal may be unstable against one.", "The hull is built from a list of measured and predicted phases of these elements, in the same method. Most of those were relaxed by a learned potential and then loosely by DFT, which in a few left the potential's cell as it was.", "In our tests the cohesive energies of 22 transition metals missed by 0.4 eV per atom on average, and a compound carries its elements' errors in proportion.", "The states at the Fermi level are averaged over about 0.1 eV.", "The formation energy is relative to ferromagnetic fcc Ni, fcc Rh and fcc Pd (ferromagnetic in r²SCAN, unlike the real metal; the moments lower that metal by about 10 meV per Pd atom).", "Our list of phases has no other structure of this formula, so none was compared.", "The calculation leaves out spin–orbit coupling, which is strong on Rh, and can change or remove the moments, and with them the order and any gap.", "r²SCAN can give a metal moments that are too large, or that the real one lacks, and can choose the wrong order."], "caution": "Some of these results are doubtful; see the notes after them.", "values": {"formation_energy_eV_per_atom": 0.066, "energy_above_hull_meV_per_atom": 79, "cohesive_energy_eV_per_atom": 4.68, "band_gap_eV": 0.0, "states_at_fermi_level_per_eV_per_atom": 1.1, "unenhanced_sommerfeld_coefficient_mJ_per_K2_per_mol_of_atoms": 2.6, "density_g_per_cm3": 11.42, "volume_Å3_per_atom": 13.88, "magnetic_order": "ferromagnetic", "kind_of_order_is_decided_in_this_method": false, "net_moment_μB_per_formula_unit": 3.4, "dimensions_of_bonding": 3, "is_polar": false, "nearest_neighbours_Å": {"Ni–Pd": 2.6, "Rh–Rh": 2.66}, "neighbours": {"Ni": "6 Pd at 2.60 Å and 6 Ni at 2.71 Å [cuboctahedron]", "Rh": "9 Rh (3 at 2.66 and 6 at 2.71 Å) and 3 Pd at 2.78 Å [anticuboctahedron]", "Pd": "3 Ni at 2.60 Å, 6 Pd at 2.71 Å and 3 Rh at 2.78 Å [cuboctahedron]"}, "lowest_mixture_of_other_formulas": [{"formula": "NiPd3", "space_group": "P4/mmm", "share_of_atoms": 0.533, "formation_energy_eV_per_atom": -0.023, "structure_is_by_analogy": true}, {"formula": "Rh", "share_of_atoms": 0.383}, {"formula": "Ni4Rh", "space_group": "I4/m", "share_of_atoms": 0.083, "formation_energy_eV_per_atom": -0.002, "structure_is_from": "Alexandria"}], "energy_above_that_mixture_meV_per_atom": 79}, "structure": {"cell": {"a": 2.713, "c": 10.888}, "sites": [["Ni", "1a", 0, 0, 0], ["Rh", "2d", "1/3", "2/3", 0.4011], ["Pd", "2d", "1/3", "2/3", 0.8099]], "relaxed_in": "r²SCAN", "before_relaxation": {"source": "a calculated one from the Alexandria database", "space_group": "P-3m1", "cell": {"a": 2.732, "c": 10.978}, "sites": [["Ni", "1a", 0, 0, 0], ["Rh", "2d", "1/3", "2/3", 0.4006], ["Pd", "2d", "1/3", "2/3", 0.8092]]}}, "notes_on_the_results": {"notes": ["The magnetic order is undecided, since the lowest states are too close to rank with confidence."]}, "run_times": {"relaxation_and_ground_state": ["The learned potential PET-OMat, first guess at the structure, which DFT may not use (5 atoms): 9 s on 4 vCPUs (AMD EPYC).", "r²SCAN single point, 16 runs: from 7 s (5 atoms, 676 k-points, light settings) to 39 s (5 atoms, 1,800 k-points, spin-polarised) on 4 vCPUs (AMD EPYC), summing to 5.6 min.", "r²SCAN single point, 6 runs (spin-polarised): from 11 s (10 atoms, 392 k-points, light settings) to 68 s (20 atoms, 384 k-points, light settings) on 16 vCPUs (AMD EPYC), summing to 2.5 min.", "r²SCAN relaxation, 9 runs (spin-polarised): from 10 s (5 atoms, 784 k-points, 5 steps) to 29 s (5 atoms, 784 k-points, 8 steps) on 16 vCPUs (AMD EPYC), summing to 3.2 min.", "r²SCAN single point with band energies (5 atoms, 1,800 k-points, bands at 308 k-points, spin-polarised): 19 s on 16 vCPUs (AMD EPYC).", "Together these used 2.0 vCPU-hours."]}}